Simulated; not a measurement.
{"formula": "PbUO4", "space_group": "Pbcm", "property": "point defect", "of": {"defect": "Cl on O's site", "site": ["O", "8e", 0.2963, 0.0863, 0.5782]}, "method": {"name": "HSE06 supercell at one k-point, with the atoms held where r²SCAN left them after a search in PBEsol, and corrected for its size", "program": "VASP 6.6.1, with our DFT code for the band gap and the permittivities, and pydefect 0.10.1 for the correction"}, "notes": ["Only the nearest neighbours are listed, so longer bonds may be left out.", "In such a compound of Pb, HSE06's gap may be too wide as well as too narrow, and the levels' depths err with it.", "The remaining notes are on the crystal's structure and ground state.", "Where empty 5f levels set the gap, that in r²SCAN can be far narrower than a hybrid functional's, and we haven't tested it against measurement.", "With spin–orbit coupling a gap in r²SCAN is usually too narrow, so it needn't be nearer the real one than the gap without."], "caution": "Some of these results are doubtful; see the notes after them.", "values": {"host_band_gap_eV": 3.14, "stable_charges": [1, 0], "transition_levels": [{"charges": "+1/0", "above_valence_band_eV": 1.65, "below_conduction_band_eV": 1.49}]}, "structure": {"cell": {"a": 5.586, "b": 7.98, "c": 8.248}, "sites": [["Pb", "4d", 0.4947, 0.2049, 0.25], ["U", "4a", 0, 0, 0], ["O", "4c", 0.8425, 0.25, 0], ["O", "4d", 0.1357, 0.0395, 0.25], ["O", "8e", 0.2963, 0.0863, 0.5782]], "relaxed_in": "r²SCAN", "starting_structure": "a calculated one from the Materials Project"}, "ground_state": {"method": "r²SCAN", "program": "our DFT code", "energy_above_hull_meV_per_atom": 0, "magnetic_order": "none"}, "notes_on_the_results": {"notes": ["Charges from +1 to −1 were calculated, in a supercell of 48 atoms whose images lie 9.7 Å apart. There, at one mean-value k-point, away from Γ, VASP relaxed eleven defect structures with PBEsol, and then, with r²SCAN, the best at each charge that the defect held. A relaxation stops, often at its first step in the second functional, once it is predicted to gain under 4 meV more in the first or 8 meV in the second, and that gain is counted. One that runs out of steps may have up to 50 meV left. The size correction (after Kumagai and Oba) uses a static permittivity of 24 to 52 by axis. Of three sites it is on the one that is lowest at a charge of +1, by 0.09 and 0.18 eV in PBEsol. Its other charges were started only there, and on another site its levels may differ.", "VASP then ran HSE06 on two of the defect's structures and on the perfect cell, with the atoms held. Those are the states that were stable in r²SCAN or might become so, and the hybrid hasn't tested any other charge. The valence-band top is the perfect cell's highest level, moved by r²SCAN's step from its k-point to the true top, and the gap of 3.1 eV is HSE06's by our DFT code. These values leave out spin–orbit coupling, which narrows the ground state's gap by 0.31 eV.", "As the Fermi level rises through the gap, the defect's charge goes from +1 to 0. (+1/0) lies 1.65 eV above the valence-band top and 1.49 eV below the conduction-band bottom. No negative state was found to be stable in the gap.", "Counting from the valence-band top, the study from r²SCAN's energies, in the same gap, has (+1/0) at 1.69 eV.", "At a charge of +1, it has 1 U at 2.59 Å, 3 Pb at 2.80 to 3.01 Å and 6 O at 2.83 to 3.14 Å, where O had 1 U at 1.90 Å, 3 Pb at 2.45 to 3.07 Å and 5 O at 2.83 to 2.96 Å, and lies 0.6 Å off the site. At a charge of 0, with one unpaired electron and 89% of the atoms' spin on one U, it has 1 U at 2.62 Å, 3 Pb at 2.79 to 2.99 Å and 5 O at 2.82 to 3.14 Å, where O had 1 U at 1.90 Å, 3 Pb at 2.45 to 3.07 Å and 4 O at 2.83 to 2.96 Å, and lies 0.6 Å off the site.", "Much of the conduction-band bottom lies on U, whose 5f levels r²SCAN misplaces, so the defect's levels are less sure than usual. At a charge of −1 the extra electrons spread widely from each of the search's usual starting structures that settled in PBEsol, whose conduction band lies too low. A DX centre isn't ruled out."], "on_the_method": {"known_error": "Twenty donors' levels were 0.13 eV from measured ones on average, but the eight deeper than 0.1 eV were 0.3 off and the worst 1.2."}}, "run_times": {"this_property": ["Our DFT code, r²SCAN single point (24 atoms, 24 k-points): 27 s on 4 vCPUs (AMD EPYC).", "Our DFT code, HSE06 single point (24 atoms, 36 k-points): 97 s on 16 vCPUs (AMD EPYC).", "Our DFT code, r²SCAN single point with band energies (24 atoms, 54 k-points, bands at 4 k-points): 12 s on 4 vCPUs (AMD EPYC).", "Our DFT code, r²SCAN DFPT Γ-point phonons, permittivity and Born charges with their ground state (24 atoms, 48 k-points, 192-point k-mesh for the field's response in a reduced basis): 17 min on 16 vCPUs (AMD EPYC).", "pydefect, finite-size charge corrections, 12 runs: 2 to 3 s each on 4 vCPUs, summing to 31 s.", "Its runs, timed or not, include those on the perfect crystal, and the semilocal search for the defect's structures."]}}